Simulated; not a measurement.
{"formula": "Ti5MnRh4", "space_group": "P4/mmm", "property": "altermagnetism and spin splitting", "method": {"name": "r²SCAN", "program": "dft", "known_error": "Its classing of a given order agreed with a second analysis for all 137 antiferromagnets in our tests, so it is as sure as the calculated order and structure."}, "notes": ["The remaining notes are on the crystal's structure and ground state.", "r²SCAN can give a metal moments that are too large, or that the real one lacks, and can choose the wrong order."], "caution": "The crystal's structure or ground state is in some doubt; see the notes after the results.", "values": {"is_altermagnet": false, "largest_spin_moment_within_a_sphere_μB": 0.5}, "structure": {"cell": {"a": 2.983, "c": 16.179}, "sites": [["Ti", "1a", 0, 0, 0], ["Ti", "2g", 0, 0, 0.2087], ["Ti", "2g", 0, 0, 0.4119], ["Mn", "1d", 0.5, 0.5, 0.5], ["Rh", "2h", 0.5, 0.5, 0.1128], ["Rh", "2h", 0.5, 0.5, 0.3092]], "relaxed_in": "r²SCAN", "starting_structure": "a calculated one from the Alexandria database"}, "ground_state": {"method": "r²SCAN", "program": "dft", "energy_above_hull_meV_per_atom": 19, "magnetic_order": "antiferromagnetic", "kind_of_order_is_decided_in_this_method": false}, "notes_on_the_results": {"notes": ["In the calculated order, spins are parallel out to 16.06 Å, and opposed in all of the Ti1–Ti1 pairs at 16.18 Å and in all at 16.45 Å. An element's sites are numbered as they come in the structure. The real crystal's pattern can be another.", "It isn't an altermagnet, since a translation takes one spin's atoms to the other's, which makes the two spins' bands the same at every k-point. None of the orders that were searched is one.", "The remaining notes are on the crystal's structure and ground state.", "The magnetic order is undecided, since the lowest states are too close to rank with confidence."]}}